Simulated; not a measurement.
{"series": "Selective deposition: a molecule's loss from a layer of each inhibitor on bare W(110), by heat", "what_changes": "the inhibitor", "about": "These values are gathered from the members' own records, and the series may have further members that aren't given here. A pair of members is compared in the methods that have both. The methods disagree on it if two put it in opposite orders, each by more than any stated margin, and it's otherwise too close to tell if one is within that margin. Signs are counted likewise. A percentage is null where the mean size is within the margin. Agreement between methods doesn't show that they're right.", "quantities": [{"quantity": "the energy of the fastest reaction's top, from the reactants, in eV", "methods_and_checks": ["Each member is the first loss from one small, full layer, of a molecule from its better-held half (or of the nearest pairs, for a disulfide). A molecule's going back as it came is left out of the losses by heat. Which sorts were searched depends on what lies near those molecules, such as a proton of the face's, so a difference between members may be their packings' doing. A lower path, or another reaction altogether, may exist. Plane-wave PAW DFT on slabs in the DFT code. Learned potentials proposed the structures, r²SCAN+rVV10 converged them, and any other method is a single point on those. Energies have no zero-point terms. The fastest of the searched reactions is taken for each member, by transition-state theory at 250 °C and 10 Pa, so its sort can change along the series. No rate can exceed the gas's collisions with a site. A star marks what is bound to the surface, and an amorphous face is one small patch, whose sites may not be typical. A product can fall back until its by-product leaves, or until a further step uses it up, which is assumed to take a second. An H atom that splits off an arriving molecule on a metal is assumed not to return. This method's transition states missed our check against measurements: r²SCAN+rVV10 put 18 of 19, mostly of small molecules on silicon and metals, lower against the gas than experiments do, and was off by 0.38 eV on average (76% of their mean size, or 3.7 decades in a rate at 250 °C), and rev-vdW-DF2 by 0.30 eV (59%). A second check judged r²SCAN+rVV10's mean errors by pass marks that we fixed beforehand. Its measurements are mostly of small molecules, and its desorptions mostly of weakly bound ones, near 200 K. The 55 free-energy barriers to desorption from metals were 22% off, mostly too high, which passes, but is no better than guessing one value for all (rev-vdW-DF2 was 30% off, mostly too low, and misses). Without Au and Ag r²SCAN+rVV10's error is 32%, which would miss. The 31 on bare oxides and graphite were 18% off, which passes (rev-vdW-DF2 was 29% off, and misses). The 20 prefactors of desorption were 1.5 decades off, mostly too high, which only just passes, but is no better than guessing one value for all. The 16 free-energy barriers to a first reaction on metals were 26% off, mostly too low, which misses (rev-vdW-DF2 was 26% off, mostly too low, and misses). The 14 free-energy barriers to a layer's decomposition on metals were 51% off, mostly too high, which misses, and is no better than guessing one value for all (rev-vdW-DF2 was 50% off, and misses). The worst was four times too high, in a perfect layer that left its fragments no free site, and 3 more layers gave no value. The 10 chances that a precursor reacts at a collision were 4.2 decades off, too high in 8, which misses, and is no better than guessing one value for all (rev-vdW-DF2 was 4.0 decades off, too high in 8, and misses). About half of those references are our estimates from the dose that saturates a face, whereas the calculation is for its best site. The 12 chances that H₂ or CH₄ reacts at a collision with a metal were 1.6 decades off, too high in 12, which passes (rev-vdW-DF2 was 1.0 decades off, too high in 10, and passes). The 43 full layers' densities were 27% off, which misses. On metals the outcome was right for 42 of 43 molecules that react on heating, and 18 of 27 that leave whole, which misses. Another 5 of its slowest cases hadn't ended. No rate was checked for a precursor of Mo, Ru or Hf, on a native oxide, or for any precursor on a layer. These are calculated steps on ideal slabs, and no forecast of whether or where a film grows, even where the methods agree. A rule that we built on such steps called 22 of 50 published cases of selective deposition rightly (44%), where always saying “no selectivity” gets 25."], "members": [{"member": "APTES [(3-aminopropyl)triethoxysilane]", "note": "C₇H₁₈NO₂Si* → C₃H₈N* + C₄H₁₀O₂Si*. Its cell is the wider one. In C₇H₁₈NO₂Si* → C₃H₈N* + C₄H₁₀O₂Si* nothing was followed to the gas. Its products lie where the path ended, which may be far above their lowest places. So the molecule may decompose nearly as fast as it crosses that top. Its molecules also rest on the face by a fully bonded N, O or S. Scissions at that atom weren't searched, so the layer may go far sooner than this.", "r²SCAN+rVV10": 1.02, "rev-vdW-DF2": 0.96, "optB88-vdW": 1.03}, {"member": "AcOH [acetic acid]", "note": "C₂H₃O₂* → C₂H₃O* + O*. Its cell is the wider one. This scission counts as the fastest, as its top is crossed far more often than any other loss is completed. The layer is crowded, in that its weakest molecule gains 1.5 eV less than a lone one in r²SCAN+rVV10. Any one molecule's loss can relieve that, so a fast loss may only thin the layer. In C₂H₃O₂* → C₂H₃O* + O* nothing was followed to the gas. Its products lie where the path ended, which may be far above their lowest places. So the molecule may decompose nearly as fast as it crosses that top. An acid's layer on a metal may also decompose by C–H scission, which wasn't searched, and so may go far sooner than this.", "r²SCAN+rVV10": 2.2, "rev-vdW-DF2": 2.13, "optB88-vdW": 2.17}, {"member": "BuNH₂ [butylamine]", "note": "C₄H₁₀N* → C₄H₉N + H*. In r²SCAN+rVV10 its products lie 0.82 eV above that top, which can matter more to its rate. Its cell is the wider one. The layer is crowded, in that its weakest molecule gains 0.7 eV less than a lone one in r²SCAN+rVV10. Any one molecule's loss can relieve that, so a fast loss may only thin the layer. In C₄H₁₀N* → C₄H₉* + HN* nothing was followed to the gas. Its products lie where the path ended, which may be far above their lowest places. So the molecule may decompose nearly as fast as it crosses that top.", "r²SCAN+rVV10": 0.97, "rev-vdW-DF2": 0.98, "optB88-vdW": 1.1}, {"member": "BuPO₃H₂ [butylphosphonic acid]", "note": "PC₄H₁₁O₃* → PC₄H₁₀O₂* + HO*. Its top has no imaginary vibration among the atoms that were moved, so it's very flat, or needs more of the face to move. Its cell is the wider one. In PC₄H₁₁O₃* → PC₄H₁₀O₂* + HO* nothing was followed to the gas. Its products lie where the path ended, which may be far above their lowest places. So the molecule may decompose nearly as fast as it crosses that top. An acid's layer on a metal may also decompose by C–H scission, which wasn't searched, and so may go far sooner than this.", "rev-vdW-DF2": 0.52, "optB88-vdW": 0.62}, {"member": "CF₃COOH [trifluoroacetic acid]", "note": "C₂F₃O* → CF₃* + CO*. Its cell is the wider one. In C₂F₃O* → CF₃* + CO* nothing was followed to the gas. Its products lie where the path ended, which may be far above their lowest places. So the molecule may decompose nearly as fast as it crosses that top. An acid's layer on a metal may also decompose by C–O or C–F scission, which wasn't searched, and so may go far sooner than this.", "r²SCAN+rVV10": 1.9, "rev-vdW-DF2": 1.81, "optB88-vdW": 1.82}, {"member": "CF₃C₂H₄SH [3,3,3-trifluoropropanethiol]", "note": "C₃H₄F₃S* → C₃H₄F₃* + S*. Its cell is the wider one. The layer is crowded, in that its weakest molecule gains 0.9 eV less than a lone one in r²SCAN+rVV10. Any one molecule's loss can relieve that, so a fast loss may only thin the layer. In C₃H₄F₃S* → C₃H₄F₃* + S* nothing was followed to the gas. Its products were reached by no joined path, and may still lie far above their lowest places. So the molecule may decompose nearly as fast as it crosses that top. The products of C₃H₄F₃S* → C₃H₄F₃* + S* were found at another of the layer's molecules than its top, and are listed with the first one's numbers.", "r²SCAN+rVV10": 0.5, "rev-vdW-DF2": 0.5, "optB88-vdW": 0.55}, {"member": "EtOH [ethanol]", "note": "C₂H₅O* → C₂H₅* + O*. Its cell is the wider one. The layer is crowded, in that its weakest molecule gains 1.1 eV less than a lone one in r²SCAN+rVV10. Any one molecule's loss can relieve that, so a fast loss may only thin the layer. In C₂H₅O* → C₂H₅* + O* nothing was followed to the gas. Its products lie where the path ended, which may be far above their lowest places. So the molecule may decompose nearly as fast as it crosses that top.", "r²SCAN+rVV10": 0.79, "rev-vdW-DF2": 0.81, "optB88-vdW": 0.82}, {"member": "EtSH [ethanethiol]", "note": "C₂H₅S* → C₂H₅* + S*. Its cell is the wider one. The layer is crowded, in that its weakest molecule gains 0.4 eV less than a lone one in r²SCAN+rVV10. Any one molecule's loss can relieve that, so a fast loss may only thin the layer. In C₂H₅S* → C₂H₅* + S* nothing was followed to the gas. Its products lie where the path ended, which may be far above their lowest places. So the molecule may decompose nearly as fast as it crosses that top.", "r²SCAN+rVV10": 0.48, "rev-vdW-DF2": 0.55, "optB88-vdW": 0.65}, {"member": "Et₂S [diethyl sulfide]", "note": "C₂H₅S* → C₂H₅* + S*. Its cell is the wider one. The layer is crowded, in that its weakest molecule gains 1.0 eV less than a lone one in r²SCAN+rVV10. Any one molecule's loss can relieve that, so a fast loss may only thin the layer. In C₂H₅S* → C₂H₅* + S* nothing was followed to the gas. Its products lie where the path ended, which may be far above their lowest places. So the molecule may decompose nearly as fast as it crosses that top. ", "r²SCAN+rVV10": 0.3, "rev-vdW-DF2": 0.29, "optB88-vdW": 0.33}, {"member": "Et₂S₂ [diethyl disulfide]", "note": "C₂H₅S* → C₂H₅* + S*. Its cell is the wider one. The layer is crowded, in that its weakest molecule gains 1.1 eV less than a lone one in r²SCAN+rVV10. Any one molecule's loss can relieve that, so a fast loss may only thin the layer. In C₂H₅S* → C₂H₅* + S* nothing was followed to the gas. Its products lie where the path ended, which may be far above their lowest places. So the molecule may decompose nearly as fast as it crosses that top. Some states of C₂H₅S* → C₂H₄ + SH* were found at another of the layer's molecules than its first path, so the atoms that are listed for those may be a bystander's.", "rev-vdW-DF2": 0.26, "optB88-vdW": 0.31}, {"member": "MeSH [methanethiol]", "note": "CH₃S* → CH₃* + S*. A stretch of its way has no located saddle, and a higher one may lie there. Its cell is the wider one. In CH₃S* → CH₃* + S* nothing was followed to the gas. Its products lie where the path ended, which may be far above their lowest places. So the molecule may decompose nearly as fast as it crosses that top.", "r²SCAN+rVV10": 0.82, "rev-vdW-DF2": 0.83, "optB88-vdW": 0.92}, {"member": "MeSO₃H [methanesulfonic acid]", "note": "CH₃O₃S* → CH₃O₂S* + O*. Its cell is the wider one. In CH₃O₃S* → CH₃O₂S* + O* nothing was followed to the gas. Its products lie where the path ended, which may be far above their lowest places. So the molecule may decompose nearly as fast as it crosses that top. In CH₃SO₃* → CH₃* + SO₂* + O* nothing was followed to the gas. Its products lie where the path ended, which may be far above their lowest places. So the molecule may decompose nearly as fast as it crosses that top. An acid's layer on a metal may also decompose by C–H scission, which wasn't searched, and so may go far sooner than this.", "r²SCAN+rVV10": 1.52, "rev-vdW-DF2": 1.17, "optB88-vdW": 1.14}, {"member": "OctPO₃H₂ [octylphosphonic acid]", "note": "C₈H₁₈O₃P* → C₈H₁₈O₂P* + O*. Its top has no imaginary vibration among the atoms that were moved, so it's very flat, or needs more of the face to move. One of its bonds parts where no saddle was located, so its saddle is that of another stage. Its cell is the wider one. In C₈H₁₈O₃P* → C₈H₁₈O₂P* + O* nothing was followed to the gas. Its products lie where the path ended, which may be far above their lowest places. So the molecule may decompose nearly as fast as it crosses that top. In PC₈H₁₉O₃* → C₈H₁₈ + PHO₃* nothing was followed to the gas. Its products lie where the path ended, which may be far above their lowest places. So the molecule may decompose nearly as fast as it crosses that top. An acid's layer on a metal may also decompose by C–H scission, which wasn't searched, and so may go far sooner than this.", "r²SCAN+rVV10": 0.93, "rev-vdW-DF2": 0.88, "optB88-vdW": 0.98}, {"member": "OctSH [1-octanethiol]", "note": "C₈H₁₇S* → C₈H₁₇* + S*. Its cell is the wider one. In C₈H₁₇S* → C₈H₁₇* + S* nothing was followed to the gas. Its products lie where the path ended, which may be far above their lowest places. So the molecule may decompose nearly as fast as it crosses that top. ", "r²SCAN+rVV10": 0.7, "rev-vdW-DF2": 0.62, "optB88-vdW": 0.62}, {"member": "Si(nBu)(OH)₃ [butyltrihydroxysilane]", "note": "2 SiC₄H₁₁O₃* → SiC₄H₁₀O₃* + C₄H₁₀ + SiH₂O₃*. Bonds other than its own changed too, and the energies include that. Its cell is the wider one. In 2 SiC₄H₁₁O₃* → SiC₄H₁₀O₃* + C₄H₁₀ + SiH₂O₃* nothing was followed to the gas. Its products lie where the path ended, which may be far above their lowest places. So the molecule may decompose nearly as fast as it crosses that top.", "r²SCAN+rVV10": 2.34, "rev-vdW-DF2": 2.23, "optB88-vdW": 2.38}, {"member": "Si(nPr)(OMe)₃ [trimethoxy(propyl)silane]", "note": "C₅H₁₃O₂Si* → C₃H₇* + C₂H₆O₂Si*. A stretch of its way has no located saddle, and a higher one may lie there. Its top has no imaginary vibration among the atoms that were moved, so it's very flat, or needs more of the face to move. Its cell is the wider one. In C₅H₁₃O₂Si* → C₃H₇* + C₂H₆O₂Si* nothing was followed to the gas. Its products lie where the path ended, which may be far above their lowest places. So the molecule may decompose nearly as fast as it crosses that top. Its molecules also rest on the face by a fully bonded N, O or S. Scissions at that atom weren't searched, so the layer may go far sooner than this.", "r²SCAN+rVV10": 1.56, "rev-vdW-DF2": 1.5, "optB88-vdW": 1.53}, {"member": "Si(nPr)Cl₃ [trichloro(propyl)silane]", "note": "C₃H₇Si* → C₃H₇* + Si*. Its cell is the wider one. In C₃H₇Si* → C₃H₇* + Si* nothing was followed to the gas. Its products lie where the path ended, which may be far above their lowest places. So the molecule may decompose nearly as fast as it crosses that top.", "r²SCAN+rVV10": 1.62, "rev-vdW-DF2": 1.5, "optB88-vdW": 1.57}, {"member": "SiH₃(nBu) [butylsilane]", "note": "C₄H₁₁Si* → C₄H₉* + H₂Si*. A stretch of its way has no located saddle, and a higher one may lie there. Its cell is the wider one. In C₄H₁₁Si* → C₄H₉* + H₂Si* nothing was followed to the gas. Its products lie where the path ended, which may be far above their lowest places. So the molecule may decompose nearly as fast as it crosses that top.", "r²SCAN+rVV10": 2.19, "rev-vdW-DF2": 2.04, "optB88-vdW": 2.07}, {"member": "SiMe(NMe₂)₃ [tris(dimethylamino)(methyl)silane]", "note": "C₅H₁₅N₂Si* → CH₃* + C₄H₁₂N₂Si*. A stretch of its way has no located saddle, and a higher one may lie there. Its cell is the wider one. In C₅H₁₅N₂Si* → CH₃* + C₄H₁₂N₂Si* nothing was followed to the gas. Its products lie where the path ended, which may be far above their lowest places. So the molecule may decompose nearly as fast as it crosses that top. Its molecules also rest on the face by a fully bonded N, O or S. Scissions at that atom weren't searched, so the layer may go far sooner than this.", "r²SCAN+rVV10": 1.21, "rev-vdW-DF2": 1.13, "optB88-vdW": 1.16}, {"member": "SiMe₂(C₂H₄CF₃)(NMe₂) [(dimethylamino)dimethyl(3,3,3-trifluoropropyl)silane]", "note": "C₆H₁₃F₃NSi* → CH₃* + C₅H₁₀F₃NSi*. Its cell is the wider one. In C₆H₁₃F₃NSi* → CH₃* + C₅H₁₀F₃NSi* nothing was followed to the gas. Its products lie where the path ended, which may be far above their lowest places. So the molecule may decompose nearly as fast as it crosses that top. Only the scission of one of each molecule's Si–C bonds was searched. Its other bonds may part far sooner.", "r²SCAN+rVV10": 0.93, "rev-vdW-DF2": 0.88, "optB88-vdW": 0.89}, {"member": "SiMe₂(NMe₂)₂ [bis(dimethylamino)dimethylsilane]", "note": "C₄H₁₂NSi* → CH₃* + C₃H₉NSi*. Its cell is the wider one. In C₄H₁₂NSi* → CH₃* + C₃H₉NSi* nothing was followed to the gas. Its products lie where the path ended, which may be far above their lowest places. So the molecule may decompose nearly as fast as it crosses that top. Only the scission of one of each molecule's Si–C bonds was searched. Its other bonds may part far sooner.", "r²SCAN+rVV10": 0.74, "rev-vdW-DF2": 0.73, "optB88-vdW": 0.76}, {"member": "SiMe₂(nBu)(NMe₂) [butyl(dimethylamino)dimethylsilane]", "note": "C₈H₂₀NSi* → CH₂* + C₇H₁₈NSi*. Its cell is the wider one. In C₈H₂₀NSi* → CH₂* + C₇H₁₈NSi* nothing was followed to the gas. Its products lie where the path ended, which may be far above their lowest places. So the molecule may decompose nearly as fast as it crosses that top. Only the scission of one of each molecule's Si–C bonds was searched. Its other bonds may part far sooner.", "rev-vdW-DF2": 0.15, "optB88-vdW": 0.23}, {"member": "SiMe₂(nOct)(NMe₂) [(dimethylamino)dimethyl(octyl)silane]", "note": "C₁₁H₂₆NSi* → C₈H₁₇* + C₃H₉NSi*. Its top has no imaginary vibration among the atoms that were moved, so it's very flat, or needs more of the face to move. Its saddle is very loose, or another motion's. Its cell is the wider one. In C₁₁H₂₆NSi* → C₈H₁₇* + C₃H₉NSi* nothing was followed to the gas. Its products lie where the path ended, which may be far above their lowest places. So the molecule may decompose nearly as fast as it crosses that top. Only the scission of one of each molecule's Si–C bonds was searched. Its other bonds may part far sooner.", "r²SCAN+rVV10": 0.61, "optB88-vdW": 0.63}, {"member": "SiMe₂(tBu)(NMe₂) [(tert-butyl)(dimethylamino)dimethylsilane]", "note": "C₈H₂₀NSi* → CH₂* + C₇H₁₈NSi*. Its cell is the wider one. In C₈H₂₀NSi* → CH₂* + C₇H₁₈NSi* nothing was followed to the gas. Its products lie where the path ended, which may be far above their lowest places. So the molecule may decompose nearly as fast as it crosses that top. Only the scission of one of each molecule's Si–C bonds was searched. Its other bonds may part far sooner.", "r²SCAN+rVV10": 0.39, "rev-vdW-DF2": 0.45, "optB88-vdW": 0.61}, {"member": "SiMe₂Cl₂ [dichlorodimethylsilane]", "note": "C₂H₆Si* → CH₃* + CH₃Si*. Its cell is the wider one. In C₂H₆Si* → CH₃* + CH₃Si* nothing was followed to the gas. Its products lie where the path ended, which may be far above their lowest places. So the molecule may decompose nearly as fast as it crosses that top. Only the scission of one of each molecule's Si–C bonds was searched. Its other bonds may part far sooner.", "r²SCAN+rVV10": 0.43, "rev-vdW-DF2": 0.37, "optB88-vdW": 0.36}, {"member": "SiMe₃(NEt₂) [(diethylamino)trimethylsilane]", "note": "C₇H₁₈NSi* → CH₂* + C₆H₁₆NSi*. Its cell is the wider one. In C₇H₁₈NSi* → CH₂* + C₆H₁₆NSi* nothing was followed to the gas. Its products lie where the path ended, which may be far above their lowest places. So the molecule may decompose nearly as fast as it crosses that top. Only the scission of one of each molecule's Si–C bonds was searched. Its other bonds may part far sooner.", "rev-vdW-DF2": 0.06, "optB88-vdW": 0.08}, {"member": "SiMe₃(NHSiMe₃) [hexamethyldisilazane]", "note": "C₆H₁₈NSi₂* → CH₂* + C₅H₁₆NSi₂*. Its cell is the wider one. In C₆H₁₈NSi₂* → CH₂* + C₅H₁₆NSi₂* nothing was followed to the gas. Its products lie where the path ended, which may be far above their lowest places. So the molecule may decompose nearly as fast as it crosses that top. Of the layer's molecules, 1 broke further as it was packed. Only the others were tried, and the best held of those where the better-held half has none. Only the scission of one of each molecule's Si–C bonds was searched. Its other bonds may part far sooner.", "r²SCAN+rVV10": 0.12, "rev-vdW-DF2": 0.16, "optB88-vdW": 0.24}, {"member": "SiMe₃(NMe₂) [(dimethylamino)trimethylsilane]", "note": "C₅H₁₄NSi* → CH₂* + C₄H₁₂NSi*. Its cell is the wider one. In C₅H₁₄NSi* → CH₂* + C₄H₁₂NSi* nothing was followed to the gas. Its products lie where the path ended, which may be far above their lowest places. So the molecule may decompose nearly as fast as it crosses that top. Only the scission of one of each molecule's Si–C bonds was searched. Its other bonds may part far sooner.", "r²SCAN+rVV10": 0.15, "rev-vdW-DF2": 0.16, "optB88-vdW": 0.23}, {"member": "SiMe₃(OMe) [methoxytrimethylsilane]", "note": "C₄H₁₁OSi* → CH₃* + C₃H₈OSi*. Its cell is the wider one. In C₄H₁₁OSi* → CH₃* + C₃H₈OSi* nothing was followed to the gas. Its products were reached by no joined path, and may still lie far above their lowest places. So the molecule may decompose nearly as fast as it crosses that top. Of the layer's molecules, 1 broke further as it was packed. Only the others were tried, and the best held of those where the better-held half has none.", "rev-vdW-DF2": 1.06, "optB88-vdW": 1.11}, {"member": "SiMe₃Cl [chlorotrimethylsilane]", "note": "C₃H₉Si* → CH₃* + C₂H₆Si*. Its cell is the wider one. In C₃H₉Si* → CH₃* + C₂H₆Si* nothing was followed to the gas. Its products lie where the path ended, which may be far above their lowest places. So the molecule may decompose nearly as fast as it crosses that top. Only the scission of one of each molecule's Si–C bonds was searched. Its other bonds may part far sooner.", "r²SCAN+rVV10": 0.7, "rev-vdW-DF2": 0.67, "optB88-vdW": 0.7}, {"member": "ethanedithiol [1,2-ethanedithiol]", "note": "C₂H₅S₂* → C₂H₅S* + S*. Its cell is the wider one. In C₂H₅S₂* → C₂H₅S* + S* nothing was followed to the gas. Its products lie where the path ended, which may be far above their lowest places. So the molecule may decompose nearly as fast as it crosses that top. Its molecules also rest on the face by a fully bonded N, O or S. Scissions at that atom weren't searched, so the layer may go far sooner than this.", "r²SCAN+rVV10": 0.22, "rev-vdW-DF2": 0.21, "optB88-vdW": 0.24}, {"member": "iPrOH [isopropanol]", "note": "C₃H₇O* → C₃H₇* + O*. Its top has no imaginary vibration among the atoms that were moved, so it's very flat, or needs more of the face to move. Its saddle is DFT's version of a proposed path's top, and wasn't joined to the reactants and the product, so a higher one may lie on the way. Its cell is the wider one. The layer is crowded, in that its weakest molecule gains 0.8 eV less than a lone one in r²SCAN+rVV10. Any one molecule's loss can relieve that, so a fast loss may only thin the layer. In C₃H₇O* → C₃H₇* + O* nothing was followed to the gas. Its products were reached by no joined path, and may still lie far above their lowest places. So the molecule may decompose nearly as fast as it crosses that top.", "r²SCAN+rVV10": 0.58, "rev-vdW-DF2": 0.64, "optB88-vdW": 0.63}, {"member": "nPrCOOH [butanoic acid]", "note": "C₄H₇O* → C₃H₇* + CO*. Its cell is the wider one. In C₄H₇O* → C₃H₇* + CO* nothing was followed to the gas. Its products lie where the path ended, which may be far above their lowest places. So the molecule may decompose nearly as fast as it crosses that top. An acid's layer on a metal may also decompose by C–O or C–H scission, which wasn't searched, and so may go far sooner than this.", "r²SCAN+rVV10": 1.83, "rev-vdW-DF2": 1.75, "optB88-vdW": 1.76}]}, {"quantity": "the fastest reaction's effective free-energy barrier G at 250 °C, in eV, such that its rate for a site is (kT/h) exp(−G/kT)"}]}